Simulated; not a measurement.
{"formula": "Ca2LaZn2", "space_group": "Cmcm", "property": "electric field gradients and quadrupole couplings", "method": {"name": "r²SCAN", "program": "dft", "known_error": "In our tests on 74 crystals, 83 quadrupole couplings of various elements lay typically 10% from the measured ones, and within 25% four times in five, though small ones can be far off."}, "notes": ["The gradients are for atoms at rest. Vzz is the tensor's principal value of largest size. A coupling is the size of eQVzz/h, for the isotope's tabulated quadrupole moment Q (Stone, IAEA, INDC(NDS)-0833, 2021). A site's number counts its element's sites in the structure's order."], "caution": "Some of these results are doubtful; see the notes after them.", "structure": {"cell": {"a": 3.694, "b": 29.202, "c": 5.292}, "sites": [["Ca", "4c", 0, 0.0419, 0.25], ["Ca", "4c", 0, 0.2184, 0.25], ["La", "4c", 0, 0.8651, 0.25], ["Zn", "4c", 0, 0.4501, 0.25], ["Zn", "4c", 0, 0.6277, 0.25]], "relaxed_in": "r²SCAN", "starting_structure": "a calculated one from the Alexandria database"}, "values": {"sites": {"Ca1": {"Vzz_1e21_V_per_m2": 0.39, "asymmetry": 0.3, "isotope": "43Ca", "quadrupole_coupling_size_MHz": 0.381, "highest_NQR_line_MHz": 0.081}, "Ca2": {"Vzz_1e21_V_per_m2": -1.99, "asymmetry": 0.73, "isotope": "43Ca", "quadrupole_coupling_size_MHz": 1.96, "highest_NQR_line_MHz": 0.397}, "La": {"Vzz_1e21_V_per_m2": -4.14, "asymmetry": 0.09, "Vzz_axis": "along c", "isotope": "139La", "quadrupole_coupling_size_MHz": 20.6, "highest_NQR_line_MHz": 4.42}, "Zn1": {"Vzz_1e21_V_per_m2": 0.35, "asymmetry": 0.81, "isotope": "67Zn", "quadrupole_coupling_size_MHz": 1.02, "highest_NQR_line_MHz": 0.279}, "Zn2": {"Vzz_1e21_V_per_m2": 0.28, "asymmetry": 0.88, "isotope": "67Zn", "quadrupole_coupling_size_MHz": 0.839, "highest_NQR_line_MHz": 0.226}}}, "ground_state": {"method": "r²SCAN", "program": "dft", "energy_above_hull_meV_per_atom": 68, "magnetic_order": "none"}, "notes_on_the_results": {"notes": ["At Ca1, Ca2, Zn1 and Zn2, a coarser mesh of k-points may change the gradient by up to a quarter, or by 0.04 × 10²¹ V/m² where it is small.", "Where the asymmetry is near 1, Vzz's sign and axis say little."]}, "run_times": {"this_property": ["r²SCAN single point with electric field gradients, 2 runs (10 atoms): 16 s (800 k-points) and 34 s (1,980 k-points) on 16 vCPUs (AMD EPYC)."]}}